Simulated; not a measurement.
{"material": "In₀.₁₂₅Al₀.₈₇₅N/Al₀.₃₇₅Ga₀.₆₂₅N on GaN(0001)", "family": "junctions of wurtzite nitrides and oxides", "design": {"substrate": "GaN", "face": "0001", "first": "In0.125Al0.875N", "second": "Al0.375Ga0.625N"}, "junction": "In₀.₁₂₅Al₀.₈₇₅N/Al₀.₃₇₅Ga₀.₆₂₅N on GaN(0001)", "substrate": "GaN", "face": "0001", "method": "VASP. Each layer is strained to the substrate's lattice and relaxed in r²SCAN+rVV10. Its band edges are HSE06's, plus the shift that spin–orbit coupling gives the valence edge in r²SCAN. A superlattice of the two, relaxed in r²SCAN, lines them up. An alloy's conduction edge is the centre of its lowest unfolded valley.", "check_against_measurements": {"summary": "Against ten measured wurtzite junctions, all with GaN or ZnO as one side, changes in the barrier for holes were worse than predicting none. That comes from ScAlN on GaN, which missed a second-hand value (Jin et al., 2020, as quoted by Lonergan et al., 2026) by 0.79 eV. Our DFT code gives the same barrier within 0.01, and the cause is unchecked. Scandium was left out of these rules after that was seen. The other nine missed by 0.07 on average, where their measured barriers average only 0.11 and none is over 0.25, so they miss the bar too. Of four barriers for electrons, two came out at about half the measured value, and one at over twice it. Larger barriers are unchecked, and the gaps weren't scored.", "properties": {"barrier for electrons": {"bar": "missed, with only four measured junctions against the six needed, which were 0.18 eV off on barriers that average 0.33", "least_change_taken_as_resolved": "0.35 eV"}, "barrier for holes": {"bar": "missed, with an error in a change of 0.25 eV, or 0.09 without one junction with scandium, where predicting no change has 0.17 and the bar is half of that", "least_change_taken_as_resolved": "0.35 eV"}}, "failed": {"barrier for holes, counting one junction with scandium, which was then left out of the family": "an error in a change of 0.25 eV, against a bar of 0.09 and 0.17 for predicting no change"}}, "limits": "The atoms are at rest and the interfaces abrupt. Each layer is taken as coherent and uniform, whether or not it could be grown so. This method's gaps are mostly too small, by up to about 0.3 eV in cubic III–V compounds, 0.5 in cubic II–VI ones and 0.9 in ZnO, so it can close a narrow gap that is really open. On this polar face the layers' polarisation gives them fields. The barriers are the steps at the interfaces, without those. An alloy's small cell can split its top valence bands without any strain, which lifts its valence edge. The small cell also mixes the valleys, so the conduction edge can lie 0.3 eV above the cell's lowest level, and is then uncertain by about 0.1. The line-up is the mean over two cuts of the alloy's cell, of which the first is shown.", "definition": "A barrier is the step in energy that a carrier meets in passing from the first layer into the second, as the mean of the superlattice's two interfaces. For electrons it is the second layer's conduction edge less the first's, and for holes the first layer's valence edge less the second's.", "barriers_eV": {"HSE06": {"electrons": -0.228, "holes": -0.23}, "HSE06 with spin–orbit coupling": {"electrons": -0.228, "holes": -0.23}}, "alignment_as_calculated": "of type I, with both carriers in the second layer, though its smaller barrier is near enough to zero for the method's error to change the type", "fields_along_0001_in_the_superlattices_layers_MV_per_cm": [2.8, -1.4], "first_layer": {"material": "In0.125Al0.875N", "cell": "one special quasirandom structure of 32 atoms", "unstrained_a_by_Vegards_law_A": 3.157, "mean_strain_in_plane_percent": 0.79, "strain_along_growth_axis_percent": -0.35, "mean_tensile_stress_in_plane_GPa": 3.5, "mean_bond_lengths_A": {"Al–N": 1.909, "In–N": 2.1}, "band_gap_eV": {"HSE06": 4.338, "HSE06 with spin–orbit coupling": 4.338}, "HSE06_valleys_above_conduction_edge_eV": {"Γ": [0.0], "U": [1.48, 1.49, 1.48], "K": [1.84], "M": [2.26, 2.24, 2.26]}, "r2SCAN_splitting_of_top_two_valence_bands_by_strain_and_the_cells_low_symmetry_eV": 0.122, "structure_before_relaxing": {"cell_A": [[6.364, 0.0, 0.0], [-3.182, 5.511, 0.0], [0.0, 0.0, 10.078]], "symbols": ["In", "N", "Al", "N", "Al", "N", "Al", "N", "Al", "N", "In", "N", "Al", "N", "Al", "N", "Al", "N", "Al", "N", "Al", "N", "Al", "N", "Al", "N", "Al", "N", "Al", "N", "Al", "N"], "positions_A": [[0.0, 1.837, 1.26], [0.0, 1.837, 3.149], [1.591, 0.919, 3.779], [1.591, 0.919, 0.63], [0.0, 1.837, 6.299], [0.0, 1.837, 8.189], [1.591, 0.919, 8.818], [1.591, 0.919, 5.669], [-1.591, 4.593, 1.26], [-1.591, 4.593, 3.149], [0.0, 3.674, 3.779], [0.0, 3.674, 0.63], [-1.591, 4.593, 6.299], [-1.591, 4.593, 8.189], [0.0, 3.674, 8.818], [0.0, 3.674, 5.669], [3.182, 1.837, 1.26], [3.182, 1.837, 3.149], [4.773, 0.919, 3.779], [4.773, 0.919, 0.63], [3.182, 1.837, 6.299], [3.182, 1.837, 8.189], [4.773, 0.919, 8.818], [4.773, 0.919, 5.669], [1.591, 4.593, 1.26], [1.591, 4.593, 3.149], [3.182, 3.674, 3.779], [3.182, 3.674, 0.63], [1.591, 4.593, 6.299], [1.591, 4.593, 8.189], [3.182, 3.674, 8.818], [3.182, 3.674, 5.669]]}, "structure_after_relaxing": {"cell_A": [[6.364, 0.0, 0.0], [-3.182, 5.511, 0.0], [0.0, 0.0, 10.091]], "symbols": ["In", "N", "Al", "N", "Al", "N", "Al", "N", "Al", "N", "In", "N", "Al", "N", "Al", "N", "Al", "N", "Al", "N", "Al", "N", "Al", "N", "Al", "N", "Al", "N", "Al", "N", "Al", "N"], "positions_A": [[-0.0, 1.823, 1.212], [-0.0, 1.698, 3.331], [1.598, 0.904, 3.81], [1.73, 0.857, 0.556], [-0.0, 1.807, 6.335], [-0.0, 1.82, 8.252], [1.617, 0.911, 8.773], [1.601, 0.899, 5.729], [-1.598, 4.612, 1.183], [-1.717, 4.679, 3.086], [0.0, 3.72, 3.814], [0.0, 3.822, 0.577], [-1.614, 4.589, 6.344], [-1.616, 4.591, 8.229], [0.0, 3.694, 8.759], [-0.0, 3.671, 5.941], [3.182, 1.826, 1.23], [3.182, 1.835, 3.18], [4.766, 0.904, 3.81], [4.634, 0.857, 0.556], [3.182, 1.84, 6.282], [3.182, 1.85, 8.177], [4.747, 0.911, 8.773], [4.763, 0.899, 5.729], [1.598, 4.612, 1.183], [1.717, 4.679, 3.086], [3.182, 3.693, 3.738], [3.182, 3.661, 0.63], [1.614, 4.589, 6.344], [1.616, 4.591, 8.229], [3.182, 3.663, 8.812], [3.182, 3.676, 5.674]]}}, "second_layer": {"material": "Al0.375Ga0.625N", "cell": "one special quasirandom structure of 32 atoms", "unstrained_a_by_Vegards_law_A": 3.152, "mean_strain_in_plane_percent": 0.95, "strain_along_growth_axis_percent": -0.32, "mean_tensile_stress_in_plane_GPa": 4.6, "mean_bond_lengths_A": {"Al–N": 1.905, "Ga–N": 1.954}, "band_gap_eV": {"HSE06": 3.881, "HSE06 with spin–orbit coupling": 3.881}, "HSE06_valleys_above_conduction_edge_eV": {"Γ": [0.0], "U": [1.75, 1.75, 1.75], "K": [2.44], "M": [2.48, 2.48, 2.48]}, "r2SCAN_splitting_of_top_two_valence_bands_by_strain_and_the_cells_low_symmetry_eV": 0.099, "structure_before_relaxing": {"cell_A": [[6.364, 0.0, 0.0], [-3.182, 5.511, 0.0], [0.0, 0.0, 10.146]], "symbols": ["Al", "N", "Ga", "N", "Ga", "N", "Al", "N", "Ga", "N", "Al", "N", "Ga", "N", "Ga", "N", "Ga", "N", "Ga", "N", "Ga", "N", "Al", "N", "Ga", "N", "Ga", "N", "Al", "N", "Al", "N"], "positions_A": [[0.0, 1.837, 1.268], [0.0, 1.837, 3.171], [1.591, 0.919, 3.805], [1.591, 0.919, 0.634], [0.0, 1.837, 6.341], [0.0, 1.837, 8.244], [1.591, 0.919, 8.878], [1.591, 0.919, 5.707], [-1.591, 4.593, 1.268], [-1.591, 4.593, 3.171], [0.0, 3.674, 3.805], [0.0, 3.674, 0.634], [-1.591, 4.593, 6.341], [-1.591, 4.593, 8.244], [0.0, 3.674, 8.878], [0.0, 3.674, 5.707], [3.182, 1.837, 1.268], [3.182, 1.837, 3.171], [4.773, 0.919, 3.805], [4.773, 0.919, 0.634], [3.182, 1.837, 6.341], [3.182, 1.837, 8.244], [4.773, 0.919, 8.878], [4.773, 0.919, 5.707], [1.591, 4.593, 1.268], [1.591, 4.593, 3.171], [3.182, 3.674, 3.805], [3.182, 3.674, 0.634], [1.591, 4.593, 6.341], [1.591, 4.593, 8.244], [3.182, 3.674, 8.878], [3.182, 3.674, 5.707]]}, "structure_after_relaxing": {"cell_A": [[6.364, 0.0, 0.0], [-3.182, 5.511, 0.0], [0.0, 0.0, 10.171]], "symbols": ["Al", "N", "Ga", "N", "Ga", "N", "Al", "N", "Ga", "N", "Al", "N", "Ga", "N", "Ga", "N", "Ga", "N", "Ga", "N", "Ga", "N", "Al", "N", "Ga", "N", "Ga", "N", "Al", "N", "Al", "N"], "positions_A": [[-0.002, 1.834, 1.246], [-0.004, 1.877, 3.152], [1.586, 0.923, 3.79], [1.552, 0.937, 0.621], [-0.001, 1.841, 6.356], [0.001, 1.798, 8.308], [1.588, 0.919, 8.894], [1.592, 0.921, 5.737], [-1.595, 4.593, 1.25], [-1.559, 4.571, 3.209], [0.002, 3.669, 3.798], [0.002, 3.635, 0.662], [-1.585, 4.591, 6.354], [-1.621, 4.614, 8.312], [0.005, 3.674, 8.888], [0.036, 3.692, 5.708], [3.184, 1.838, 1.224], [3.185, 1.839, 3.176], [4.777, 0.92, 3.801], [4.812, 0.934, 0.611], [3.184, 1.835, 6.376], [3.182, 1.834, 8.344], [4.777, 0.913, 8.883], [4.772, 0.88, 5.758], [1.593, 4.595, 1.251], [1.557, 4.574, 3.203], [3.179, 3.675, 3.812], [3.179, 3.68, 0.59], [1.587, 4.592, 6.354], [1.622, 4.614, 8.257], [3.177, 3.679, 8.87], [3.148, 3.691, 5.768]]}}, "superlattice_before_relaxing": {"cell_A": [[6.364, 0.0, 0.0], [-3.182, 5.511, 0.0], [0.0, 0.0, 30.393]], "symbols": ["In", "N", "Al", "N", "Al", "N", "Al", "N", "Al", "N", "In", "N", "Al", "N", "Al", "N", "Al", "N", "Al", "N", "Al", "N", "Al", "N", "Al", "N", "Al", "N", "Al", "N", "Al", "N", "In", "N", "Al", "N", "Al", "N", "In", "N", "Al", "N", "Al", "N", "Al", "N", "Al", "N", "Al", "N", "Ga", "N", "Ga", "N", "Al", "N", "Ga", "N", "Al", "N", "Ga", "N", "Ga", "N", "Ga", "N", "Ga", "N", "Ga", "N", "Al", "N", "Ga", "N", "Ga", "N", "Al", "N", "Al", "N", "Al", "N", "Ga", "N", "Ga", "N", "Al", "N", "Ga", "N", "Ga", "N", "Ga", "N", "Ga", "N"], "positions_A": [[-0.0, 1.823, 1.212], [-0.0, 1.698, 3.331], [1.598, 0.904, 3.81], [1.73, 0.857, 0.556], [-0.0, 1.807, 6.335], [-0.0, 1.82, 8.252], [1.617, 0.911, 8.773], [1.601, 0.899, 5.729], [-1.598, 4.612, 1.183], [-1.717, 4.679, 3.086], [-0.0, 3.72, 3.814], [-0.0, 3.822, 0.577], [-1.614, 4.589, 6.344], [-1.616, 4.591, 8.229], [-0.0, 3.694, 8.759], [-0.0, 3.671, 5.941], [3.182, 1.826, 1.23], [3.182, 1.835, 3.18], [4.766, 0.904, 3.81], [4.634, 0.857, 0.556], [3.182, 1.84, 6.282], [3.182, 1.85, 8.177], [4.747, 0.911, 8.773], [4.763, 0.899, 5.729], [1.598, 4.612, 1.183], [1.717, 4.679, 3.086], [3.182, 3.693, 3.738], [3.182, 3.661, 0.63], [1.614, 4.589, 6.344], [1.616, 4.591, 8.229], [3.182, 3.663, 8.812], [3.182, 3.676, 5.674], [-0.0, 1.823, 11.303], [-0.0, 1.698, 13.422], [1.598, 0.904, 13.901], [1.73, 0.857, 10.647], [-1.598, 4.612, 11.274], [-1.717, 4.679, 13.177], [-0.0, 3.72, 13.905], [-0.0, 3.822, 10.668], [3.182, 1.826, 11.321], [3.182, 1.835, 13.271], [4.766, 0.904, 13.901], [4.634, 0.857, 10.647], [1.598, 4.612, 11.274], [1.717, 4.679, 13.177], [3.182, 3.693, 13.83], [3.182, 3.661, 10.722], [-0.002, 1.834, 16.383], [-0.004, 1.877, 18.289], [1.586, 0.923, 18.926], [1.552, 0.937, 15.758], [-0.001, 1.841, 21.493], [0.001, 1.798, 23.444], [1.588, 0.919, 24.031], [1.592, 0.921, 20.873], [-1.595, 4.593, 16.386], [-1.559, 4.571, 18.345], [0.002, 3.669, 18.934], [0.002, 3.635, 15.799], [-1.585, 4.591, 21.491], [-1.621, 4.614, 23.449], [0.005, 3.674, 24.025], [0.036, 3.692, 20.844], [3.184, 1.838, 16.361], [3.185, 1.839, 18.312], [4.777, 0.92, 18.938], [4.812, 0.934, 15.748], [3.184, 1.835, 21.513], [3.182, 1.834, 23.48], [4.777, 0.913, 24.02], [4.772, 0.88, 20.895], [1.593, 4.595, 16.388], [1.557, 4.574, 18.339], [3.179, 3.675, 18.949], [3.179, 3.68, 15.726], [1.587, 4.592, 21.49], [1.622, 4.614, 23.394], [3.177, 3.679, 24.007], [3.148, 3.691, 20.905], [-0.002, 1.834, 26.554], [-0.004, 1.877, 28.46], [1.586, 0.923, 29.097], [1.552, 0.937, 25.929], [-1.595, 4.593, 26.557], [-1.559, 4.571, 28.516], [0.002, 3.669, 29.105], [0.002, 3.635, 25.97], [3.184, 1.838, 26.532], [3.185, 1.839, 28.483], [4.777, 0.92, 29.109], [4.812, 0.934, 25.919], [1.593, 4.595, 26.559], [1.557, 4.574, 28.51], [3.179, 3.675, 29.12], [3.179, 3.68, 25.897]]}, "superlattice_after_relaxing": {"cell_A": [[6.364, 0.0, 0.0], [-3.182, 5.511, 0.0], [0.0, 0.0, 30.393]], "symbols": ["In", "N", "Al", "N", "Al", "N", "Al", "N", "Al", "N", "In", "N", "Al", "N", "Al", "N", "Al", "N", "Al", "N", "Al", "N", "Al", "N", "Al", "N", "Al", "N", "Al", "N", "Al", "N", "In", "N", "Al", "N", "Al", "N", "In", "N", "Al", "N", "Al", "N", "Al", "N", "Al", "N", "Al", "N", "Ga", "N", "Ga", "N", "Al", "N", "Ga", "N", "Al", "N", "Ga", "N", "Ga", "N", "Ga", "N", "Ga", "N", "Ga", "N", "Al", "N", "Ga", "N", "Ga", "N", "Al", "N", "Al", "N", "Al", "N", "Ga", "N", "Ga", "N", "Al", "N", "Ga", "N", "Ga", "N", "Ga", "N", "Ga", "N"], "positions_A": [[-0.001, 1.838, 1.238], [-0.001, 1.705, 3.347], [1.597, 0.91, 3.821], [1.726, 0.865, 0.599], [-0.001, 1.81, 6.333], [-0.001, 1.823, 8.239], [1.617, 0.914, 8.758], [1.601, 0.902, 5.728], [-1.596, 4.619, 1.207], [-1.716, 4.684, 3.099], [-0.001, 3.726, 3.828], [-0.001, 3.831, 0.579], [-1.616, 4.593, 6.342], [-1.618, 4.594, 8.216], [-0.001, 3.698, 8.744], [-0.001, 3.675, 5.943], [3.181, 1.836, 1.255], [3.181, 1.841, 3.194], [4.765, 0.91, 3.82], [4.636, 0.866, 0.601], [3.181, 1.844, 6.279], [3.181, 1.854, 8.164], [4.746, 0.914, 8.758], [4.761, 0.902, 5.728], [1.594, 4.619, 1.207], [1.714, 4.684, 3.099], [3.181, 3.7, 3.749], [3.181, 3.674, 0.678], [1.614, 4.593, 6.342], [1.617, 4.594, 8.216], [3.181, 3.666, 8.8], [3.181, 3.68, 5.672], [0.0, 1.825, 11.268], [0.001, 1.699, 13.373], [1.594, 0.905, 13.862], [1.732, 0.858, 10.622], [-1.597, 4.615, 11.25], [-1.716, 4.679, 13.143], [-0.0, 3.718, 13.87], [-0.0, 3.826, 10.642], [3.182, 1.826, 11.297], [3.182, 1.833, 13.236], [4.77, 0.905, 13.86], [4.632, 0.858, 10.622], [1.596, 4.614, 11.25], [1.716, 4.679, 13.143], [3.182, 3.692, 13.785], [3.182, 3.663, 10.7], [-0.001, 1.802, 16.412], [-0.002, 1.848, 18.319], [1.588, 0.912, 18.953], [1.566, 0.914, 15.772], [0.0, 1.835, 21.5], [0.001, 1.796, 23.448], [1.585, 0.918, 24.026], [1.596, 0.915, 20.896], [-1.612, 4.585, 16.442], [-1.57, 4.561, 18.391], [0.004, 3.651, 18.935], [0.0, 3.627, 15.977], [-1.578, 4.583, 21.498], [-1.618, 4.612, 23.454], [0.006, 3.671, 24.022], [0.038, 3.682, 20.851], [3.184, 1.831, 16.378], [3.185, 1.831, 18.333], [4.777, 0.908, 18.964], [4.799, 0.915, 15.768], [3.185, 1.826, 21.529], [3.182, 1.83, 23.49], [4.779, 0.911, 24.015], [4.772, 0.873, 20.916], [1.613, 4.587, 16.438], [1.572, 4.564, 18.382], [3.18, 3.659, 18.989], [3.183, 3.671, 15.705], [1.584, 4.584, 21.498], [1.619, 4.612, 23.397], [3.177, 3.679, 23.993], [3.149, 3.681, 20.937], [-0.001, 1.839, 26.548], [-0.001, 1.888, 28.466], [1.609, 0.924, 29.056], [1.548, 0.942, 25.919], [-1.599, 4.596, 26.528], [-1.567, 4.577, 28.48], [-0.001, 3.701, 29.072], [0.002, 3.636, 25.966], [3.182, 1.847, 26.494], [3.182, 1.858, 28.433], [4.753, 0.925, 29.058], [4.816, 0.938, 25.912], [1.597, 4.597, 26.534], [1.565, 4.577, 28.483], [3.182, 3.677, 29.098], [3.178, 3.686, 25.876]]}, "run_times": ["r²SCAN+rVV10 relaxation of a strained layer in VASP, 2 runs (32 atoms): 1,183 to 1,568 s each on 16 vCPUs (AMD EPYC).", "r²SCAN and HSE06 levels of a strained layer in VASP, 2 runs (32 atoms): 1,230 to 1,514 s each on 16 vCPUs (AMD EPYC, Intel Xeon).", "r²SCAN levels of a strained layer, without and with spin–orbit coupling, in VASP, 2 runs (32 atoms): 554 to 858 s each on 16 vCPUs (AMD EPYC).", "r²SCAN relaxation of the superlattice in VASP, 2 runs (96 atoms): 2,206 to 2,591 s each on 60 vCPUs (Intel Xeon)."]}